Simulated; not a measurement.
{"formula": "BaCa2CoF8", "space_group": "P2/m", "property": "magnetic ordering temperature, exchange couplings and magnons", "method": {"name": "r²SCAN+U (U = 2.3 eV on Co) fit to collinear orders' energies, with a classical Monte Carlo", "program": "The DFT code and UppASD 6.0.2", "known_error": "On oxides and fluorides with a U it was mostly too low, and came within a quarter of the measured ordering temperature for 7 of 9 in our first test but only 1 of 11 in a second, where it gave 0.1 to 2 times the measured one, and it was far too high for a ferromagnetic iodide."}, "notes": ["These values belong to the calculated collinear order, which may well not be the real one, and another order would have others.", "The couplings are from the energies of collinear orders, with the relaxed crystal held. 14 runs were made, in cells of up to 24 atoms. The k-meshes have 24 to 36 points.", "The model leaves out anisotropy, which can hold a collinear order against a small gain.", "The Curie–Weiss temperature is much rougher than an ordering temperature, and can have the wrong sign where couplings compete.", "A coupling's neighbours are the number of such pairs that an atom of its first site has, on average.", "With the same couplings, quantum spins S would have mean-field and Curie–Weiss temperatures (S + 1)/S times as large as these classical ones.", "With a U the couplings and magnons may still be too strong. Classical spins order too low, which can hide that in the temperature.", "The remaining notes are on the crystal's structure and ground state.", "In our tests on five chlorides and bromides, the gap in r²SCAN with a U was up to 1.5 eV too narrow. We have tested no fluoride, whose gap may be several eV too narrow.", "r²SCAN+U can choose the wrong magnetic order, or give one to a crystal that really has none."], "caution": "Some of these results are doubtful; see the notes after them.", "values": {"neel_temperature_K": 1.5, "mean_field_temperature_K": 4.4, "curie_weiss_temperature_K": -4.4, "model_keeps_the_order": false, "magnon_bandwidth_meV": null, "mean_spins_with_what_they_induce_μB": {"Co": 3.0}, "chief_couplings": [{"pair": "Co–Co", "distance_Å": 4.07, "neighbours": 2, "spins": "opposed", "J_meV": -0.48}, {"pair": "Co–Co", "distance_Å": 5.51, "neighbours": 2, "spins": "opposed", "J_meV": -0.08}, {"pair": "Co–Co", "distance_Å": 6.59, "neighbours": 2, "spins": "parallel", "J_meV": 0.0}, {"pair": "Co–Co", "distance_Å": 7.65, "neighbours": 2, "spins": "parallel", "J_meV": 0.0}]}, "structure": {"cell": {"a": 4.071, "b": 7.652, "c": 5.507, "beta": 94.52}, "sites": [["Ba", "1a", 0, 0, 0], ["Ca", "2l", 0.5, 0.2705, 0.5], ["Co", "1b", 0, 0.5, 0], ["F", "2m", 0.4787, 0, 0.7197], ["F", "2n", 0.4419, 0.5, 0.2317], ["F", "4o", 0.0334, 0.2876, 0.747]], "relaxed_in": "r²SCAN+U (U = 2.3 eV on Co)", "starting_structure": "a calculated one from the Alexandria database"}, "ground_state": {"method": "r²SCAN+U", "program": "dft", "energy_above_hull_meV_per_atom": 102, "magnetic_order": "antiferromagnetic"}, "notes_on_the_results": {"notes": ["They are fitted to E = −Σ J e·e over pairs of unit vectors, so a positive J favours parallel spins. There are 4 couplings, out to 7.7 Å, which take in those of longer bonds. The fit has no separate term for one bond within that reach, at 7.10 Å, so its coupling is either missing or taken in by others. The fit misses the energies by 0.00 meV per spin, where those energies span 1.1 meV per spin.", "All of one atom's couplings add up to: Co +1.12 meV. In such a sum each counts as positive where it favours this order. In the model, parallel spins lie 1.1 meV per spin above this order, with the structure held.", "Cooled in UppASD, the model ends in another collinear order, under 0.01 meV per spin below this order. That gain is 0.2% of the cooled state's energy. In that state the Co–Co pairs at 7.65 Å that are parallel in this order have a mean cosine of −1.00.", "In a classical Monte Carlo (UppASD) the cooled state orders at 1.5 K, against 4.4 K in mean field. That state isn't the collinear order that was calculated, but is nearly level with it and has no net moment either, so its temperatures are taken for the crystal's. In one direction its order has next to no stiffness, since its layers or chains are hardly coupled or since couplings cancel, and a lone layer or chain of such spins never quite orders. So the Monte Carlo's figure is only an estimate: the temperature at which the order spreads across the finite sample that was simulated, or across one of its layers. Whether and where the real crystal orders would depend on its anisotropy and on quantum fluctuations, which are left out.", "The remaining notes are on the crystal's structure and ground state.", "The crystal's relaxation moved far from the starting structure.", "The crystal's relaxation began in space group P-1 with 12 atoms in the primitive cell, and ended within 0.03 Å of the higher symmetry of space group P2/m."]}, "run_times": {"this_property": ["r²SCAN+U single point, 14 runs (24 atoms, spin-polarised): from 9 s (24 k-points) to 16 s (36 k-points) on 16 vCPUs (AMD EPYC), summing to 2.9 min.", "UppASD, classical Heisenberg Monte Carlo temperature scan with the model's ground state (2 spins and 8 couplings per cell, supercells of some thousands of spins): 35 s on 16 vCPUs (AMD EPYC).", "Together these used 56 vCPU-minutes."]}}